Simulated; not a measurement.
{"formula": "BaHoAgSe3", "space_group": "Cmcm", "property": "electric field gradients and quadrupole couplings", "method": {"name": "r²SCAN+rVV10", "program": "our DFT code", "known_error": "In our tests on 74 crystals, 83 quadrupole couplings of various elements lay typically 10% from the measured ones, and within 25% four times in five, though small ones can be far off."}, "notes": ["The gradients are for atoms at rest. Vzz is the tensor's principal value of largest size. A coupling is the size of eQVzz/h, for the isotope's tabulated quadrupole moment Q (Stone, IAEA, INDC(NDS)-0833, 2021). A site's number counts its element's sites in the structure's order.", "Any hyperfine field from the 4f moments of Ho is left out.", "The remaining notes are on the crystal's structure and ground state.", "Ho is calculated as trivalent, with its 4f electrons held in the core, so their moment and levels are left out. Its PAW file is pslibrary's, regenerated with an added f projector that was set by agreement with VASP.", "r²SCAN+rVV10 puts Cu's and Ag's filled d levels too high, so such a compound's gap is typically 0.6 to 1.1 eV too narrow, and can close."], "caution": "Some of these results are doubtful; see the notes after them.", "structure": {"cell": {"a": 4.234, "b": 14.089, "c": 10.624}, "sites": [["Ag", "4c", 0, 0.468, 0.25], ["Ba", "4c", 0, 0.7505, 0.25], ["Ho", "4a", 0, 0, 0], ["Se", "4c", 0, 0.0784, 0.25], ["Se", "8f", 0, 0.3637, 0.0481]], "relaxed_in": "r²SCAN+rVV10", "starting_structure": "a calculated one, made by putting other elements into a structure from the Materials Project or the Crystallography Open Database and relaxing it with the learned potential PET-OMat"}, "values": {"sites": {"Ag": {"Vzz_1e21_V_per_m2": 2.21, "asymmetry": 0.97}, "Ba": {"Vzz_1e21_V_per_m2": 0.32, "asymmetry": 0.57, "Vzz_axis": "along c", "isotope": "137Ba", "quadrupole_coupling_size_MHz": 1.8, "highest_NQR_line_MHz": 0.946}, "Ho": {"Vzz_1e21_V_per_m2": null}, "Se1": {"Vzz_1e21_V_per_m2": -7.94, "asymmetry": 0.22}, "Se2": {"Vzz_1e21_V_per_m2": 10.2, "asymmetry": 0.28}}}, "ground_state": {"method": "r²SCAN+rVV10", "program": "our DFT code", "energy_above_hull_meV_per_atom": 0, "magnetic_order_without_4f_moments": "none"}, "notes_on_the_results": {"notes": ["In 10²¹ V/m², Vzz comes out as +5.12 (asymmetry 0.13) at Ho. That isn't given as a value, since the 4f electrons are frozen as a round shell, which leaves out their own gradient.", "Where the asymmetry is near 1, Vzz's sign and axis say little."]}, "run_times": {"this_property": ["Our DFT code, r²SCAN+rVV10 single point with electric field gradients (12 atoms, 144 k-points): 48 s on 4 vCPUs (Intel Xeon)."]}}